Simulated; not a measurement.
{"formula": "MgHgS2", "space_group": "I-42d", "property": "phonon spectrum", "method": {"name": "harmonic phonons by finite displacements in r²SCAN", "program": "The DFT code for the forces and phonopy 4.13 for the interpolation, with our own scripts for the force constants and sums", "known_error": "In our tests of r²SCAN on insulators without moments, the highest optical frequency at Γ, without any longitudinal shift, was typically 1.3% from the measured one (91 crystals) and the entropy at 298 K 1.2% (62), with nine in ten within about 6 and 4%, but one soft polar mode was 30% too low."}, "notes": ["The force constants are from frozen waves at 4 distinct wavevectors, on a superlattice that is at least 11 Å across.", "The LO–TO splitting is from Born charges and ε∞ found by perturbation theory with r²SCAN.", "The optical frequencies at Γ are without the shift of the longitudinal modes.", "The sums over the modes are given whether or not the crystal survives to each temperature, and leave out anharmonicity and thermal expansion.", "An instability between the calculated wavevectors could be missed, as could a weak one to a uniform strain.", "The Debye temperature is that of a Debye spectrum with the same mean frequency, and can lie far from the usual one, which rests on the sound waves.", "The dispersion's lines are in the reciprocal axes of the conventional cell, and run from Γ up to the wave that doubles the primitive cell. A point with * is interpolated, which is least sure for the lowest branches, and can make a real mode imaginary. At ζ = 0 the longitudinal modes have their shift for that direction.", "Wavevectors q are in the reciprocal axes of the conventional cell.", "The values leave out spin–orbit coupling.", "The remaining notes are on the crystal's structure and ground state.", "The gap in r²SCAN is typically 20 to 30% too narrow, by our tests."], "values": {"has_imaginary_modes": false, "highest_frequency_cm-1": 391, "optical_frequencies_at_gamma_cm-1": [35, 35, 52, 59, 102, 102, 183, 183, 228, 234, 241, 241, 266, 269, 286, 312, 312, 338, 344, 344, 356], "highest_longitudinal_frequency_at_gamma_cm-1": 391, "frequencies_at_zone_boundary_cm-1": {"q = (0, 0, 1)": [24, 24, 43, 43, 44, 44, 103, 103, 155, 155, 191, 191, 233, 233, 258, 258, 281, 281, 321, 321, 341, 341, 369, 369], "q = (1/2, 1/2, 0)": [25, 25, 35, 35, 48, 48, 102, 102, 156, 156, 193, 193, 232, 232, 249, 249, 283, 283, 333, 333, 336, 336, 355, 355], "q = (1/2, 0, 1/2)": [27, 31, 36, 51, 53, 60, 101, 116, 138, 176, 196, 196, 229, 244, 249, 258, 270, 271, 325, 333, 346, 350, 352, 360]}, "dispersion_cm-1": {"(ζ, 0, 0)": {"ζ = 0": [0, 0, 0, 35, 36, 52, 59, 102, 110, 183, 191, 228, 234, 241, 252, 266, 269, 286, 312, 328, 338, 344, 356, 381], "ζ = 1/4*": [19, 25, 37, 37, 49, 52, 77, 108, 117, 180, 193, 217, 228, 245, 250, 266, 269, 277, 322, 332, 333, 345, 354, 376], "ζ = 1/2*": [24, 34, 38, 42, 54, 67, 95, 116, 136, 177, 196, 203, 221, 246, 247, 261, 267, 272, 324, 339, 345, 346, 350, 362], "ζ = 3/4*": [27, 31, 40, 42, 48, 58, 99, 113, 149, 163, 195, 196, 227, 242, 252, 255, 269, 278, 321, 340, 343, 345, 360, 360], "ζ = 1": [24, 24, 43, 43, 44, 44, 103, 103, 155, 155, 191, 191, 233, 233, 258, 258, 281, 281, 321, 321, 341, 341, 369, 369]}, "(ζ, ζ, 0)": {"ζ = 0": [0, 0, 0, 35, 36, 52, 59, 102, 110, 183, 191, 228, 234, 241, 252, 266, 269, 286, 312, 328, 338, 344, 356, 381], "ζ = 1/8*": [17, 22, 32, 37, 40, 51, 70, 105, 113, 181, 191, 219, 230, 245, 253, 266, 269, 281, 318, 328, 335, 345, 354, 379], "ζ = 1/4*": [26, 28, 38, 38, 50, 55, 91, 109, 124, 174, 193, 205, 224, 248, 249, 266, 273, 278, 325, 329, 332, 347, 352, 370], "ζ = 3/8*": [25, 27, 38, 39, 46, 52, 101, 106, 143, 165, 194, 195, 222, 244, 246, 258, 278, 284, 326, 331, 334, 350, 351, 357], "ζ = 1/2": [25, 25, 35, 35, 48, 48, 102, 102, 156, 156, 193, 193, 232, 232, 249, 249, 283, 283, 333, 333, 336, 336, 355, 355]}, "(0, 0, ζ)": {"ζ = 0": [0, 0, 0, 35, 35, 52, 74, 102, 102, 183, 183, 228, 241, 241, 266, 266, 269, 286, 312, 312, 338, 344, 344, 391], "ζ = 1/4*": [13, 13, 26, 35, 35, 51, 79, 102, 102, 184, 184, 221, 240, 240, 262, 266, 273, 285, 313, 313, 341, 344, 344, 389], "ζ = 1/2*": [22, 22, 36, 36, 40, 49, 98, 103, 103, 186, 186, 204, 238, 238, 258, 265, 277, 283, 316, 316, 343, 343, 349, 385], "ζ = 3/4*": [24, 24, 40, 40, 43, 46, 103, 103, 126, 181, 189, 189, 234, 234, 256, 261, 280, 282, 319, 319, 342, 342, 359, 378], "ζ = 1": [24, 24, 43, 43, 44, 44, 103, 103, 155, 155, 191, 191, 233, 233, 258, 258, 281, 281, 321, 321, 341, 341, 369, 369]}}, "density_of_states": {"bin_width_cm-1": 20, "percent_of_modes": [0, 14, 10, 1, 3, 6, 2, 2, 3, 7, 2, 6, 9, 9, 1, 0, 9, 13, 2, 0]}, "mean_frequency_cm-1": 197, "mean_frequency_by_element_cm-1": {"Mg": 257, "Hg": 56, "S": 238}, "debye_temperature_of_the_mean_frequency_K": 378, "widest_gap_cm-1": 26, "branch_groups": [{"branches": 18, "range_cm-1": [0, 286], "kinetic_energy_percent": {"S": 52, "Hg": 33, "Mg": 15}}, {"branches": 6, "range_cm-1": [312, 391], "kinetic_energy_percent": {"Mg": 55, "S": 44}}], "zero_point_energy_meV_per_atom": 36.7, "vibrational_free_energy_meV_per_atom": {"50 K": 35, "100 K": 30, "200 K": 9, "298 K": -22, "600 K": -159, "1000 K": -399}, "vibrational_entropy_J_per_K_mol_atoms": {"50 K": 6.7, "100 K": 13.9, "200 K": 25.9, "298 K": 34.5, "600 K": 51.1, "1000 K": 63.6}, "isochoric_heat_capacity_J_per_K_mol_atoms": {"50 K": 7.6, "100 K": 13.7, "200 K": 20.4, "298 K": 22.7, "600 K": 24.3, "1000 K": 24.7}, "isochoric_specific_heat_at_298_K_J_per_g_K": 0.314, "mean_on_site_force_constant_N_per_m": {"Mg": 110, "Hg": 68, "S": 120}, "rms_displacement_along_one_axis_at_298_K_Å": {"Mg": 0.121, "Hg": 0.163, "S": 0.118}, "rms_displacement_along_one_axis_at_0_K_Å": {"Mg": 0.061, "Hg": 0.046, "S": 0.054}, "rms_displacement_by_axis_at_298_K_Å": {"Mg": {"c": 0.119, "perpendicular to c": 0.122}, "Hg": {"c": 0.163, "perpendicular to c": 0.163}, "S": {"c": 0.118, "perpendicular to c": 0.118}}}, "structure": {"cell": {"a": 5.772, "c": 11.639}, "sites": [["Mg", "4a", 0, 0, 0], ["Hg", "4b", 0, 0, 0.5], ["S", "8d", 0.2316, 0.25, 0.125]], "relaxed_in": "r²SCAN", "starting_structure": "a calculated one from the Alexandria database"}, "ground_state": {"method": "r²SCAN", "program": "dft", "energy_above_hull_meV_per_atom": 36, "magnetic_order": "none"}, "notes_on_the_results": {"notes": ["The zone's boundary is listed only where a wave doubles the cell. The softest mode there has 94% of its kinetic energy on Hg, and moves the atoms mostly perpendicular to c. Hg moves furthest."]}, "run_times": {"this_property": ["r²SCAN single point, 9 runs (8 atoms, 128 k-points): 15 to 26 s each on 4 vCPUs (Intel Xeon), summing to 3.5 min.", "r²SCAN single point, 23 runs (16 atoms, 64 k-points): 7 to 21 s each on 16 vCPUs, summing to 4.4 min.", "r²SCAN DFPT permittivity and Born charges with their ground state (8 atoms, 75 k-points, further k-points of its own for the field's response): 57 s on 4 vCPUs (Intel Xeon).", "phonopy, phonon spectrum and thermal properties from given force constants (8 atoms): 2 s on 4 vCPUs (AMD EPYC).", "phonopy, phonon density of states from given force constants (8 atoms): 2 s on 4 vCPUs (AMD EPYC).", "phonopy, phonon dispersion from given force constants (8 atoms): 2 s on 4 vCPUs (AMD EPYC).", "Together these used 89 vCPU-minutes."]}}